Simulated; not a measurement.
{"formula": "PuCdBiSb", "space_group": "Pmmm", "property": "band gap", "method": {"name": "HSE06, without phonons or spin–orbit coupling", "program": "dft", "known_error": "In our tests HSE06 closed several narrow gaps, of up to 0.3 eV, and an optical one of 0.75 eV. A zero can also be false where the real crystal has a lower symmetry."}, "notes": ["The run keeps the crystal's symmetry, so it could miss a gap that needs orbitals or charges to order.", "The remaining notes are on the crystal's structure and ground state.", "A partly filled 5f shell has several states in r²SCAN, and a calculation can end in one that is up to 0.1 eV per atom above the lowest, with another gap and another ranking of the magnetic orders. In our tests, r²SCAN's volumes for metals with moments on plutonium ran from 6% too small to 10% too large.", "The ground state's moments on plutonium are the spins alone, without the orbital moments that spin–orbit coupling brings. The real moments on plutonium, and their order, may be quite different, and in many such metals they vanish.", "DFT can miss strong correlation in the 5f bands of plutonium, so the real states at the Fermi level may be quite different.", "r²SCAN+rVV10 can give a metal moments that are too large, or that the real one lacks, and can choose the wrong order."], "values": {"band_gap_eV": 0.0}, "structure": {"cell": {"a": 4.293, "b": 4.843, "c": 4.992}, "sites": [["Pu", "1a", 0, 0, 0], ["Cd", "1g", 0, 0.5, 0.5], ["Bi", "1d", 0.5, 0, 0.5], ["Sb", "1f", 0.5, 0.5, 0]], "relaxed_in": "r²SCAN+rVV10", "starting_structure": "a calculated one from the Alexandria database"}, "ground_state": {"method": "r²SCAN+rVV10", "program": "dft", "energy_above_hull_meV_per_atom": 7, "band_gap_eV": 0.0, "band_gap_with_spin_orbit_eV": 0.0, "magnetic_order": "antiferromagnetic"}, "run_times": {"this_property": ["HSE06 single point with band energies, 2 runs (8 atoms, 105 k-points, bands at 9 k-points, spin-polarised): 8.3 to 20 min each on 16 vCPUs.", "PBEsol+U single point, 3 runs (8 atoms, 16 k-points, spin-polarised): 4 to 5 s each on 4 vCPUs (AMD EPYC), summing to 14 s.", "PBEsol+U search for the lowest filling of the orbitals (8 atoms, 16 k-points, spin-polarised, light settings): 6 s on 4 vCPUs (AMD EPYC).", "Together these used 7.5 vCPU-hours."]}}